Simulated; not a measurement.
{"formula": "Al2AsP", "space_group": "I-42d", "property": "Seebeck coefficient against doping and temperature", "of": {"carriers": "holes"}, "method": {"name": "Boltzmann equation at a constant relaxation time, on r²SCAN's bands with spin–orbit coupling", "program": "The DFT code and BoltzTraP2 26.3.1"}, "notes": ["BoltzTraP2 interpolated the bands from 273 k-points that symmetry leaves distinct, and misses further points near the edges by about 1 meV.", "Each mass is that of one parabolic band with as many holes and the same conductivity or Seebeck coefficient.", "The values without an axis are for grains of all orientations side by side.", "While one sign of carrier conducts, the coefficient depends on how the relaxation time changes with energy, and not on its length. The second set of values has scattering in proportion to the density of states, which in doped crystals missed measurements by more, nearly always falling short, and sometimes had the wrong sign.", "Doping only moves the Fermi level in the static crystal's bands, which is crude at 10²¹ per cm³. Phonon drag and polarons are left out, and whether the crystal can be so doped or so heated isn't calculated.", "The remaining notes are on the crystal's structure and ground state.", "The gap in r²SCAN is typically 20 to 30% too narrow, by our tests."], "caution": "Some of these results are doubtful; see the notes after them.", "structure": {"cell": {"a": 5.578, "c": 11.148}, "sites": [["Al", "8d", 0.2611, 0.25, 0.125], ["As", "4a", 0, 0, 0], ["P", "4b", 0, 0, 0.5]], "relaxed_in": "r²SCAN", "starting_structure": "a calculated one from the Alexandria database"}, "values": {"net_doping_per_cm3": [1e+18, 1e+19, 1e+20, 1e+21], "seebeck_coefficient_microvolt_per_K": {"300 K": [536, 342, 171, 61], "600 K": [656, 459, 269, 113], "900 K": [720, 522, 328, 152]}, "seebeck_coefficient_with_scattering_by_density_of_states_microvolt_per_K": {"300 K": [439, 250, 102, 36], "600 K": [568, 372, 191, 71], "900 K": [640, 443, 253, 102]}, "seebeck_coefficient_by_axis_microvolt_per_K": {"a": {"300 K": [536, 342, 171, 61], "600 K": [656, 459, 269, 113], "900 K": [721, 523, 328, 152]}, "c": {"300 K": [537, 343, 172, 60], "600 K": [656, 458, 268, 112], "900 K": [720, 522, 327, 152]}}, "conductivity_over_relaxation_time_1e18_per_ohm_m_s": {"300 K": [0.042, 0.41, 4.0, 39], "600 K": [0.04, 0.4, 4.0, 39], "900 K": [0.039, 0.39, 3.9, 39]}, "conductivity_over_relaxation_time_by_axis_1e18_per_ohm_m_s": {"a": {"300 K": [0.041, 0.41, 4.0, 39], "600 K": [0.04, 0.4, 3.9, 39], "900 K": [0.039, 0.39, 3.9, 38]}, "c": {"300 K": [0.042, 0.42, 4.1, 40], "600 K": [0.041, 0.41, 4.0, 39], "900 K": [0.04, 0.4, 4.0, 39]}}, "undoped_seebeck_coefficient_microvolt_per_K": {"900 K": -335}, "undoped_seebeck_coefficient_with_scattering_by_density_of_states_microvolt_per_K": {"900 K": -776}, "undoped_seebeck_coefficient_by_axis_microvolt_per_K": {"a": {"900 K": -350}, "c": {"900 K": -302}}, "undoped_conductivity_over_relaxation_time_1e18_per_ohm_m_s": {"900 K": 0.00017}, "undoped_conductivity_over_relaxation_time_by_axis_1e18_per_ohm_m_s": {"a": {"900 K": 0.00017}, "c": {"900 K": 0.00016}}, "undoped_carriers_of_each_sign_per_cm3": {"900 K": 1500000000000000.0}, "fermi_level_below_the_valence_band_top_eV": {"300 K": [-0.08, -0.02, 0.06, 0.22], "600 K": [-0.24, -0.12, 0.01, 0.21], "900 K": [-0.42, -0.24, -0.06, 0.18]}, "conductivity_mass_in_electron_masses": {"300 K": [0.68, 0.68, 0.7, 0.72], "600 K": [0.7, 0.7, 0.71, 0.72], "900 K": [0.72, 0.72, 0.72, 0.73]}, "seebeck_mass_in_electron_masses": {"300 K": [1.4, 1.4, 1.6, 2.1], "600 K": [1.8, 1.8, 1.8, 2.1], "900 K": [1.9, 1.9, 2.0, 2.1]}, "highest_power_factor_over_relaxation_time_1e10_W_per_m_K2_s": {"300 K": 15, "600 K": 50, "900 K": 90}, "doping_at_that_power_factor_per_cm3": {"300 K": 6e+20, "600 K": 1e+21, "900 K": 1e+21}, "seebeck_coefficient_at_that_power_factor_microvolt_per_K": {"300 K": 82, "600 K": 113, "900 K": 152}, "with_a_coefficient_of_at_least_100_microvolt_per_K": {"highest_power_factor_over_relaxation_time_1e10_W_per_m_K2_s": {"300 K": 15}, "doping_at_that_power_factor_per_cm3": {"300 K": 4e+20}, "seebeck_coefficient_at_that_power_factor_microvolt_per_K": {"300 K": 101}}, "gap_of_these_bands_eV": 1.78}, "ground_state": {"method": "r²SCAN", "program": "dft", "energy_above_hull_meV_per_atom": 3, "magnetic_order": "none"}, "notes_on_the_results": {"notes": ["The bands have a gap of 1.78 eV, against a gap of 1.84 eV without spin–orbit coupling.", "Within 0.3 eV of their top, the valence bands have maxima at Γ (one valley, shared by 2 bands) and at Γ (one valley, 0.19 eV lower).", "The undoped values hang on the gap, and the coefficient above all on the assumption that electrons and holes have the same relaxation time. At 900 K they hold only for a perfect crystal, since a real one's defects can outnumber so few carriers. At 900 K the coefficient can be tens of μV/K off, since the sums count no state over 18 kT from the Fermi level. At 300 and 600 K the gap is too wide for the sums to give them.", "The highest power factor is sought among the dopings of 10¹⁷ to 10²¹ per cm³ that give the coefficient the carriers' own sign, and leave the Fermi level within 0.5 eV of the gap. At 600 and 900 K it is still rising at one of those limits. At 300 K its coefficient is under 100 μV/K in size, so the carriers' own conduction of heat would leave a poor thermoelectric."], "on_the_method": {"known_error": "In our only tests with gaps over 1 eV in r²SCAN, on three oxides and TiCoSb, whose gaps reach 2.2 eV, it fell short of all 14 measured coefficients, typically by a third."}}, "run_times": {"this_property": ["r²SCAN+SOC single point with band energies, 3 runs (8 atoms, 75 k-points): from 10 s (bands at 30 k-points) to 25 s (bands at 167 k-points) on 16 vCPUs (AMD EPYC), summing to 59 s.", "BoltzTraP2, band interpolation and Boltzmann transport (8 atoms, 20 bands, 273 irreducible k-points): 7 s on 4 vCPUs (AMD EPYC).", "BoltzTraP2, band interpolation and search for valleys (8 atoms, 20 bands, 273 irreducible k-points): 4 s on 4 vCPUs (AMD EPYC).", "Together these used 16 vCPU-minutes."]}}